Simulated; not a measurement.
{"material": "amorphous Al₂SiO₅", "defect": "interstitial Cu", "method": "These results are calculated by density functional theory, in the hybrid HSE06 unless a key names another functional. The film is modelled by 6 periodic cells, with no surface, which were chosen from 8 for a low energy, a wide gap and few dangling bonds. First the learned potential PET-MAD-S 1.6 quenched them from the melt at about 70 K/ps, with springs to keep hot anions from pairing. r²SCAN then aged each by keeping whichever of over 100 local disturbances lowered it, and r²SCAN+rVV10 relaxed it to zero stress. Plain r²SCAN then relaxed its atoms once more. Each site is a random hollow of a cell. The film only relaxes about the defect, and isn't melted or annealed with it, so an impurity that was there during growth may be bonded otherwise. The search can move the defect by a bond or more, and to another place at each charge. Our plane-wave PAW DFT code relaxed each charge at fixed volume and spin, first in r²SCAN (500 eV) from distorted starts and from the neighbouring charges' structures, and then in HSE06 (450 eV) from the best of those, at the k-point (¼, ¼, ¼), with Γ too for the band edges. Spin–orbit coupling and zero-point motion are left out. Charged cells have Kumagai and Oba's correction, and vertical levels that of Gake et al., both in our own code, with the film's dielectric constants from perturbation theory in r²SCAN, at Γ in one to three of its cells.", "known_error": "In our tests, mostly on vacancies, H and main-group guests in oxides and nitrides, a site's thermodynamic level in HSE06 moved by 0.05 eV in VASP at the same structures (root mean square), by 0.2 in a cell four times as large, and by 0.2 with 60% more starts, which moved a mean of six sites by 0.1. Most hardly moved, and a few by 1 eV or more. Those starts moved HSE06's vertical levels by 0.4 eV, and formation energies in both HSE06 and r²SCAN by 0.2, apart from two sites in Si₃N₄. Where we compared them, HSE06's gaps of such cells lay from about 1.5 eV under measured ones (SiO₂ and AlN) to about 1 over (Nb₂O₅), so whether a level near an edge is in a real film's gap isn't settled.", "check_against_measurements": "In HSE06, eleven vertical levels in amorphous oxides were 0.9 eV from measured absorption, photoemission and detrapping energies (root mean square), which misses our bar of 0.6, though an absorption also has the attraction that these leave out. The error in a change was 1.2 eV, against 2.1 for predicting none. HSE06's thermodynamic levels in two silicate glasses failed against redox potentials in melts: under 80% of pairs were in order, and changes were worse than predicting none. A melt compensates each charge and these cells don't, and the errors follow the defect's charge, by about 1 eV for each unit.", "warnings": ["Some of these results are doubtful; see the notes after them."], "definitions": "A level is the Fermi level at which two relaxed charges are equal in energy, whatever barrier lies between them. A vertical level keeps the atoms of its first charge, and has no attraction between electron and hole. Each method's edges are its own highest filled and lowest empty levels of the same cell with nothing added. They can be tail states, and they and the film's own traps can lie on the miscoordinated atoms that a fast quench leaves. U is the level at which a charge gains an electron less that at which it loses one. It is given only at sites where every carrier is on or beside the defect, and the spin on the Cu changes in both steps with no bond between anions made or broken, so its mean needn't be the difference of the mean levels. A carrier counts as spread if under about half of it lies in a sphere of 15 atoms' volume. So small a cell can't hold a shallow, hydrogen-like state. A state with no unpaired electron is spin-restricted. Each method has its own state of each charge, which is the lowest that it found, except that one with a spread carrier has to be 0.7 eV lower to count, and one with a carrier trapped elsewhere 0.5 eV. Charges that weren't tried can be lower, as the film itself can trap further carriers. A bond is any contact within 0.45 Å of the covalent radii's sum that no third atom bridges at over 80°. Formation energies have the Fermi level at the method's own valence edge, and exchange atoms with fcc Cu. They leave out what the glass itself gained, where undoing the defect shows a gain. If the Cu held all the change, its formal valence would be the charge. An atom's spin or share is that in its Voronoi cell.", "charges_tried": ["+2", "+1", "0", "−1"], "charges_left_out_as_too_large_for_the_cell": ["+3"], "site": "1 of 6", "place_angstrom": [7.43, 9.41, 3.09], "the_host_cells_atoms_by_number_of_bonds_in_r2scan": {"Al": {"4": 12, "5": 13, "6": 3}, "O": {"2": 24, "3": 45, "4": 1}, "Si": {"4": 14}}, "structure_before_relaxing_made_from_the_r2scan_host": {"lattice_angstrom": [[10.888, -0.079, 0.118], [-0.082, 11.377, -0.015], [0.118, -0.008, 10.495]], "positions_angstrom": {"Al1": [5.5, 3.49, 6.56], "Al2": [3.25, 6.73, 4.83], "Al3": [6.66, 0.63, 7.4], "Al4": [4.6, 1.28, 4.13], "Al5": [5.58, 9.27, 8.54], "Al6": [2.95, 8.2, 7.09], "Al7": [7.07, 10.8, 4.66], "Al8": [3.41, 3.93, 8.96], "Al9": [7.32, 7.3, 9.79], "Al10": [5.55, 6.61, 2.05], "Al11": [2.22, 10.09, 4.27], "Al12": [3.29, 8.35, 0.02], "Al13": [9.61, 1.82, 4.29], "Al14": [3.8, 2.05, 1.01], "Al15": [4.62, 9.95, 5.51], "Al16": [9.02, 7.96, 2.28], "Al17": [9.33, 3.24, 0.22], "Al18": [4.74, 3.98, 3.48], "Al19": [0.73, 3.46, 8.5], "Al20": [0.29, 7.69, 0.63], "Al21": [0.45, 5.85, 3.08], "Al22": [9.62, 0.6, 8.81], "Al23": [5.57, 4.76, 10.39], "Al24": [9.42, -0.14, 6.18], "Al25": [1.47, 1.46, 10.24], "Al26": [2.8, 3.67, 5.83], "Al27": [2.96, 6.21, 1.85], "Al28": [4.69, -0.07, 9.98], "O29": [5.91, 11.35, 5.91], "O30": [1.87, 6.25, 0.49], "O31": [9.1, 10.78, 9.96], "O32": [1.72, 8.86, 0.59], "O33": [4.51, 9.3, 7.14], "O34": [0.99, 4.33, 2.47], "O35": [4.35, 5.15, 2.04], "O36": [3.22, 8.73, 5.03], "O37": [10.42, 9.11, 1.55], "O38": [6.43, 4.31, 2.99], "O39": [10.54, 5.6, 7.31], "O40": [1.7, 6.98, 6.1], "O41": [3.65, 11.17, 4.59], "O42": [5.31, 0.79, 0.88], "O43": [8.51, 4.02, 7.63], "O44": [0.67, 11.32, 0.34], "O45": [1.83, 0.62, 6.98], "O46": [5.75, 11.18, 8.64], "O47": [1.2, 3.31, 6.74], "O48": [8.55, 3.14, 4.03], "O49": [3.86, 3.46, 7.25], "O50": [7.46, 1.96, 1.91], "O51": [10.23, 4.3, 9.44], "O52": [8.65, 0.37, 4.58], "O53": [5.95, 7.41, 8.39], "O54": [0.13, 1.73, 8.78], "O55": [10.65, 5.82, 4.75], "O56": [7.1, 9.13, 9.48], "O57": [8.29, 8.26, 0.65], "O58": [6.04, 5.1, 6.8], "O59": [0.31, 7.16, 9.46], "O60": [4.07, 7.54, 1.37], "O61": [4.59, 5.35, 8.96], "O62": [3.29, 0.87, 10.16], "O63": [10.76, 2.5, 0.82], "O64": [1.71, 10.34, 2.67], "O65": [2.11, 6.65, 3.3], "O66": [5.18, 2.76, 5.01], "O67": [10.33, 6.69, 2.04], "O68": [6.23, 6.29, 0.43], "O69": [0.82, 10.29, 5.3], "O70": [8.49, 6.39, 8.93], "O71": [5.0, 6.9, 3.96], "O72": [6.0, 9.29, 4.45], "O73": [4.32, 2.37, 2.73], "O74": [2.09, 2.12, 1.46], "O75": [2.94, 7.51, 8.95], "O76": [10.37, 10.71, 7.55], "O77": [4.47, 9.56, 9.96], "O78": [8.22, 9.8, 5.94], "O79": [1.95, 5.09, 8.53], "O80": [2.09, 2.92, 9.43], "O81": [8.64, 4.15, 1.52], "O82": [7.24, 10.61, 1.37], "O83": [10.53, 1.4, 5.81], "O84": [4.4, 3.42, 10.45], "O85": [9.08, 8.65, 3.85], "O86": [10.01, 7.87, 6.25], "O87": [4.07, 6.78, 6.61], "O88": [3.51, 4.82, 4.71], "O89": [7.44, 7.35, 5.41], "O90": [6.46, 2.4, 7.64], "O91": [2.37, 2.19, 4.96], "O92": [6.1, 0.36, 3.41], "O93": [8.39, 0.65, 7.43], "O94": [6.95, 4.0, 9.73], "O95": [1.82, 9.41, 7.62], "O96": [7.05, 7.41, 2.75], "O97": [10.97, 1.81, 3.29], "O98": [8.54, 2.11, 9.55], "Si99": [5.19, 6.17, 7.63], "Si100": [6.59, 0.62, 1.87], "Si101": [9.37, 5.23, 8.34], "Si102": [0.11, 6.65, 5.99], "Si103": [1.21, 1.78, 6.04], "Si104": [7.61, 3.11, 8.62], "Si105": [8.76, 8.36, 5.39], "Si106": [0.76, 2.8, 2.06], "Si107": [6.39, 7.7, 4.22], "Si108": [1.0, 10.53, 6.9], "Si109": [7.76, 3.45, 2.67], "Si110": [1.74, 6.44, 9.34], "Si111": [7.97, 9.81, 0.13], "Si112": [0.88, 10.13, 1.33], "Cu113": [7.43, 9.41, 3.09]}}, "gap_in_hse06_ev": 5.77, "gap_in_r2scan_ev": 4.63, "levels": [{"charges": "+2/+1", "above_valence_edge_in_hse06_ev": 1.42, "below_conduction_edge_in_hse06_ev": 4.36, "above_valence_edge_in_r2scan_ev": 0.58}, {"charges": "+1/0", "above_valence_edge_in_hse06_ev": 4.79, "below_conduction_edge_in_hse06_ev": 0.98, "above_valence_edge_in_r2scan_ev": 3.86}, {"charges": "0/−1", "above_valence_edge_in_hse06_ev": 4.08, "below_conduction_edge_in_hse06_ev": 1.69, "above_valence_edge_in_r2scan_ev": 3.17}, {"charges": "+1/−1", "above_valence_edge_in_hse06_ev": 4.44, "below_conduction_edge_in_hse06_ev": 1.34, "above_valence_edge_in_r2scan_ev": 3.51}], "vertical_levels": [{"from_charge": "+2", "to_charge": "+1", "above_valence_edge_in_hse06_ev": 2.87, "below_conduction_edge_in_hse06_ev": 2.9}, {"from_charge": "+1", "to_charge": "+2", "above_valence_edge_in_hse06_ev": -0.05, "below_conduction_edge_in_hse06_ev": 5.83, "notes_on_hse06": ["Here it lies within the valence band."]}, {"from_charge": "0", "to_charge": "+1", "above_valence_edge_in_hse06_ev": 2.43, "below_conduction_edge_in_hse06_ev": 3.34}, {"from_charge": "0", "to_charge": "−1", "above_valence_edge_in_hse06_ev": 5.75, "below_conduction_edge_in_hse06_ev": 0.03}, {"from_charge": "−1", "to_charge": "0", "above_valence_edge_in_hse06_ev": 1.31, "below_conduction_edge_in_hse06_ev": 4.46}], "u_by_charge_in_hse06_ev": {"+1": 3.38, "0": -0.72}, "states_in_hse06": [{"charge": "+2", "unpaired_electrons": 1, "carriers": "on or beside the defect", "lowest_of_the_charges_tried_at_fermi_levels": "below 1.42 eV", "formation_energy_in_r2scan_ev": -1.16, "correction_included_in_hse06_ev": 1.45, "bonds_of_the_added_Cu": "O at 1.83, O at 1.97, O at 2.05, O at 2.32 Å", "atoms_with_most_spin": [{"atom": "Cu113", "spin": 0.77}], "unpaired_electrons_tried_in_either_method": [1], "starts": {"HSE06": 1, "r²SCAN": 14}, "largest_force_ev_per_angstrom": 0.019, "relaxed_positions_of_atoms_that_moved_over_0.15_angstrom": {"Al9": [7.18, 7.15, 9.65], "Al11": [2.39, 10.13, 4.2], "Al16": [8.81, 7.7, 2.44], "Al20": [-0.1, 8.04, 0.65], "O30": [2.02, 5.95, 0.46], "O34": [0.64, 4.07, 2.69], "O37": [10.74, 9.56, 2.03], "O44": [0.87, 11.28, 0.21], "O46": [5.87, 11.09, 8.74], "O52": [8.78, 0.25, 4.46], "O56": [7.09, 8.95, 9.8], "O57": [8.87, 8.45, 0.81], "O59": [0.26, 7.14, 9.66], "O64": [2.29, 10.49, 2.51], "O65": [2.09, 6.5, 3.27], "O69": [0.87, 10.34, 5.09], "O82": [7.4, 10.62, 1.47], "O85": [9.03, 8.81, 3.81], "O95": [1.79, 9.39, 7.47], "O97": [10.83, 1.36, 3.1], "Si106": [0.65, 2.61, 2.04], "Si108": [1.01, 10.52, 6.74], "Si112": [1.25, 10.25, 1.33], "Cu113": [9.91, 10.59, 3.3]}}, {"charge": "+1", "unpaired_electrons": 0, "carriers": "on or beside the defect", "lowest_of_the_charges_tried_at_fermi_levels": "above 1.42 eV and below 4.44 eV", "formation_energy_in_r2scan_ev": -0.58, "correction_included_in_hse06_ev": 0.46, "bonds_of_the_added_Cu": "O at 1.91, O at 1.99, O at 2.27 Å", "unpaired_electrons_tried_in_either_method": [0, 2], "starts": {"HSE06": 2, "r²SCAN": 17}, "largest_force_ev_per_angstrom": 0.02, "relaxed_positions_of_atoms_that_moved_over_0.15_angstrom": {"Al9": [7.2, 7.17, 9.66], "Al16": [8.78, 7.63, 2.42], "Al20": [-0.12, 8.06, 0.62], "O30": [2.05, 6.03, 0.43], "O37": [10.59, 9.5, 1.86], "O44": [0.85, 11.33, 0.26], "O46": [5.85, 11.1, 8.73], "O52": [8.74, 0.3, 4.47], "O56": [7.06, 8.97, 9.74], "O57": [8.73, 8.34, 0.76], "O59": [0.26, 7.16, 9.62], "O64": [2.12, 10.46, 2.58], "Si112": [1.14, 10.23, 1.35], "Cu113": [9.68, 10.58, 3.14]}}, {"charge": "0", "unpaired_electrons": 1, "carriers": "on or beside the defect", "formation_energy_in_r2scan_ev": 3.29, "bonds_of_the_added_Cu": "O at 2.14, O at 2.18, Al at 2.62 Å", "atoms_with_most_spin": [{"atom": "Cu113", "spin": 0.38}, {"atom": "Al7", "spin": 0.2, "from_the_added_atom_angstrom": 2.6, "bonds": "O at 1.80, O at 1.85, O at 1.91, O at 1.93, O at 2.03, Cu at 2.62 Å"}], "other_minima": [{"uncorrected_energy_over_this_in_hse06_ev": 0.14, "unpaired_electrons": 1}], "unpaired_electrons_tried_in_either_method": [1], "starts": {"HSE06": 2, "r²SCAN": 20}, "largest_force_ev_per_angstrom": 0.04, "relaxed_positions_of_atoms_that_moved_over_0.15_angstrom": {"Al7": [7.14, 10.8, 4.5], "Al13": [9.61, 1.96, 4.37], "Al16": [8.82, 7.66, 2.3], "O48": [8.59, 3.28, 3.98], "O52": [8.55, 0.62, 4.76], "O78": [8.36, 9.8, 5.78], "O82": [7.08, 10.64, 1.18], "O85": [9.25, 8.31, 3.84], "Cu113": [9.13, 10.26, 2.88]}}, {"charge": "−1", "unpaired_electrons": 0, "carriers": "on or beside the defect", "lowest_of_the_charges_tried_at_fermi_levels": "above 4.44 eV", "formation_energy_in_r2scan_ev": 6.45, "correction_included_in_hse06_ev": 0.03, "bonds_of_the_added_Cu": "O at 2.16, Si at 2.33, Al at 2.54 Å", "unpaired_electrons_tried_in_either_method": [0], "starts": {"HSE06": 3, "r²SCAN": 24}, "largest_force_ev_per_angstrom": 0.042, "relaxed_positions_of_atoms_that_moved_over_0.15_angstrom": {"Al4": [4.4, 1.41, 4.27], "Al7": [7.05, 11.03, 4.67], "Al8": [3.43, 3.76, 9.0], "Al9": [7.29, 7.23, 9.63], "Al13": [9.67, 2.07, 4.35], "Al14": [4.09, 2.04, 1.18], "Al16": [8.91, 7.9, 2.13], "Al18": [4.84, 4.08, 3.57], "Al19": [0.75, 3.29, 8.61], "Al24": [9.4, 0.09, 6.27], "Al25": [2.07, 1.19, 10.41], "Al28": [5.28, -0.31, 10.48], "O29": [5.9, 11.29, 6.05], "O31": [8.98, 10.81, 10.1], "O38": [6.53, 4.51, 3.19], "O42": [5.73, 1.07, 1.1], "O44": [0.79, 11.3, 0.26], "O46": [5.8, 11.12, 8.78], "O48": [8.87, 3.59, 4.12], "O50": [7.66, 2.22, 2.3], "O52": [8.49, 0.86, 4.88], "O53": [5.82, 7.34, 8.43], "O54": [-0.1, 1.81, 8.48], "O56": [7.29, 9.0, 9.0], "O57": [8.25, 8.21, 0.48], "O62": [3.73, 0.6, 10.62], "O63": [10.82, 2.68, 0.73], "O73": [4.28, 2.52, 2.86], "O78": [8.35, 9.99, 5.72], "O79": [1.92, 4.84, 8.79], "O80": [2.24, 2.48, 9.24], "O81": [8.66, 4.37, 1.54], "O82": [6.47, 10.15, 0.72], "O83": [10.67, 1.43, 5.75], "O85": [9.13, 8.78, 3.64], "O86": [10.04, 7.95, 6.09], "O89": [7.52, 7.52, 5.28], "O91": [2.54, 2.13, 5.06], "O92": [5.98, 0.63, 3.63], "O93": [8.34, 0.64, 7.59], "O98": [8.51, 2.15, 9.72], "Si100": [6.91, 0.78, 2.25], "Si105": [8.83, 8.52, 5.22], "Si109": [7.91, 3.75, 2.84], "Si111": [7.76, 9.71, -0.12], "Cu113": [8.5, 10.59, 2.64]}}], "notes_on_the_results": {"warnings": ["HSE06 often shares a hole between two O in silica, as at five of our six sites of Al there, where spin resonance finds it on one."]}}